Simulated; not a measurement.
{"formula": "PdGeSeS2", "space_group": "C2/m", "property": "surface energy and band edges", "of": {"face": "(0 0 1)", "termination": "S, with Ge at 1.39 Å beneath it as cut"}, "method": {"name": "r²SCAN+rVV10 on a slab, with HSE06 for the band edges that are marked so", "program": "dft", "known_error": "In our tests on ten faces, ionisation energies were on average 0.4 eV off in HSE06 and 0.8 in r²SCAN, and up to 1.1 and 1.7 too low (MgO), and seven faces' affinities 0.3 and 0.4 eV off on average, and up to 0.9 and 1.2; the surface energy is untested."}, "notes": ["Layers, chains or molecules can stay where the learned potential left them, with forces under the limit, so the outer atoms' moves are unsure.", "The cut breaks no bond between nearest neighbours.", "The slab is bare and stoichiometric. A learned potential (PET-OMat) chose its cut and starting positions, from which r²SCAN+rVV10 relaxed it, with its middle held. A reconstruction may have been missed.", "The remaining notes are on the crystal's structure and ground state.", "The gap in r²SCAN+rVV10 is typically 20 to 30% too narrow, by our tests."], "values": {"surface_energy_J_per_m2": 0.16, "ionisation_energy_eV": 6.1, "electron_affinity_eV": 4.85, "ionisation_energy_hse06_eV": 6.56, "electron_affinity_hse06_eV": 4.52, "gap_at_face_eV": 1.24, "tensile_surface_stress_averaged_over_directions_N_per_m": 0.1, "outer_atoms_move_out_from_slab_middle_A": {"S": -0.03}}, "structure": {"cell": {"a": 14.324, "b": 3.502, "c": 9.364, "beta": 107.33}, "sites": [["Pd", "4i", 0.1174, 0, 0.4823], ["Ge", "4i", 0.4152, 0, 0.1904], ["Se", "4i", 0.4118, 0, 0.7071], ["S", "4i", 0.1294, 0, 0.9646], ["S", "4i", 0.3251, 0, 0.3476]], "relaxed_in": "r²SCAN+rVV10", "starting_structure": "a calculated one from the Open Quantum Materials Database", "slab": {"atoms": 30, "thickness_A": 26.8, "surface_cell": {"a": 3.5, "b": 7.37, "gamma": 103.7}}}, "ground_state": {"method": "r²SCAN+rVV10", "program": "dft", "energy_above_hull_meV_per_atom": 2, "magnetic_order": "none"}, "run_times": {"this_property": ["The learned potential PET-OMat, first guess at the structure, which DFT may not use (10 atoms): 9 s on 4 vCPUs (Intel Xeon).", "The learned potential PET-OMat, screening and relaxations of candidate slabs, 3 runs (at most 128 atoms): from 41 s (1 face) to 5.5 min (16 faces) on 16 vCPUs (AMD EPYC), summing to 7.1 min.", "r²SCAN+rVV10 relaxation in a fixed cell, 6 runs (cell with vacuum): from 13 s (20 atoms, 10 k-points, 5 steps) to 25 s (30 atoms, 15 k-points, 5 steps) on 16 vCPUs, summing to 1.9 min.", "r²SCAN+rVV10 single point, 9 runs: from 16 s (20 atoms, 8 k-points, cell with vacuum) to 35 s (20 atoms, 18 k-points, cell with vacuum) on 4 vCPUs (AMD EPYC), summing to 3.4 min.", "r²SCAN+rVV10 single point, 3 runs (30 atoms, cell with vacuum): from 13 s to 20 s (both of those: 18 k-points) on 16 vCPUs (AMD EPYC), summing to 49 s.", "r²SCAN+rVV10 single point with band energies, 3 runs (30 atoms, cell with vacuum): from 25 s (12 k-points, bands at 25 k-points) to 38 s (18 k-points, bands at 31 k-points) on 16 vCPUs (AMD EPYC), summing to 89 s.", "r²SCAN+rVV10 single point with band energies, 2 runs (10 atoms, bands at 1 k-point): 11 s (36 k-points) and 12 s (60 k-points) on 4 vCPUs (AMD EPYC).", "HSE06 single point with band energies (10 atoms, 60 k-points, bands at 5 k-points): 24 s on 16 vCPUs (AMD EPYC).", "HSE06 single point, 3 runs (20 atoms, 8 k-points, cell with vacuum): 34 to 38 s each on 16 vCPUs (AMD EPYC), summing to 1.8 min.", "Together these used 3.9 vCPU-hours.", "These runs were for 3 cuts of its faces together."]}}